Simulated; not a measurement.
{"formula": "Y2GeSi", "space_group": "Amm2", "property": "orbital make-up of the electronic states", "method": {"name": "r²SCAN, with Löwdin's projections of the states", "program": "our DFT code", "known_error": "In our tests on 61 crystals, our DFT code and VASP agreed within 0.05 eV on a centre and 1 point on a share nine times in ten, but another choice of orbitals often changes a share by 10 to 60% of itself, and typically moves a centre by 0.1 eV, or by 0.3 for an early metal's d and 0.7 for a metal's p."}, "notes": ["Our DFT code projects the states on free atoms' orbitals, made orthogonal by Löwdin's method, and our own script averages over energy, so counts and shares are approximate.", "A shell's centre is the mean energy of the middle 80% of its filled states, over all its element's atoms, and its marks are the means around their 10% and 90% points. Its count includes its share of the bonds, so a formally empty shell has one too.", "Energies are from the Fermi level, and states are counted down to −17 eV. A shell may have gaps between its marks, so its centre is a mean and needn't be a level. Weight in a distant band can pull a mark far out, and the centre too.", "Densities of states are of both spins, and are converged to about 5%, except beside narrow peaks and in dips. Those at the Fermi level are averaged over about 0.1 eV, so beside a steep edge they take in its tail.", "The rest of the states lies in shells that aren't named, such as most elements' outer s, or in no orbital, as between the atoms. Most metals' empty p shells aren't projected on, so their neighbours' counts and shares take in part of that weight.", "The d shell of Y is wide enough to take in part of the neighbours' states, so its weight in the filled states and at the Fermi level can be too high."], "structure": {"cell": {"a": 3.894, "b": 4.289, "c": 10.638}, "sites": [["Y", "2a", 0, 0, 0], ["Y", "2b", 0.5, 0, 0.2794], ["Ge", "2a", 0, 0, 0.7186], ["Si", "2b", 0.5, 0, 0.5584]], "relaxed_in": "r²SCAN", "starting_structure": "a calculated one from the Open Quantum Materials Database"}, "values": {"filled_shells": {"Y 4d": {"electrons_per_atom": 2.2, "centre_eV": -2.14, "lower_mark_eV": -7.0, "upper_mark_eV": -0.3}, "Ge 4s": {"electrons_per_atom": 1.3, "centre_eV": -9.0, "lower_mark_eV": -10.7, "upper_mark_eV": -5.5}, "Ge 4p": {"electrons_per_atom": 3.0, "centre_eV": -2.99, "lower_mark_eV": -6.2, "upper_mark_eV": -1.3}, "Si 3p": {"electrons_per_atom": 2.9, "centre_eV": -2.87, "lower_mark_eV": -6.2, "upper_mark_eV": -1.3}}, "states_at_the_fermi_level_per_eV_per_atom": 0.45, "mean_states_per_eV_per_atom_in_ranges_from_the_fermi_level": {"−1.5 to 0 eV": 0.44, "−0.3 to 0 eV": 0.47, "0 to 0.3 eV": 0.47, "0 to 1.5 eV": 0.45}, "shares_at_the_fermi_level_percent": {"Y 4d": 76, "Si 3p": 9, "Ge 4p": 9, "the rest": 6}, "states_at_the_fermi_level_per_eV_per_atom_of_its_element": {"Y 4d": 0.67, "Ge 4s": 0.005, "Ge 4p": 0.16, "Si 3p": 0.17}}, "ground_state": {"method": "r²SCAN", "program": "our DFT code", "energy_above_hull_meV_per_atom": 7, "magnetic_order": "none"}, "notes_on_the_results": {"notes": ["Within 1.5 eV of the Fermi level the density of states, per eV and atom and averaged over about 0.1 eV, is highest (0.59) at −0.65 eV. Within 1.5 eV of the Fermi level it is lowest (0.21) at −1.45 eV."]}, "run_times": {"this_property": ["Our DFT code, r²SCAN single point with density of states (4 atoms, 9×9×9 k-mesh, 17×17×17 k-mesh for the density of states): 18 s on 16 vCPUs (AMD EPYC)."]}}